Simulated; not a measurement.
{"formula": "NaAl11O17", "space_group": "P6_3/mmc", "property": "relaxed structure and ground state", "method": {"name": "PBE0", "program": "dft", "in_general": "The crystal is relaxed with density functional theory in a plane-wave PAW code, using PBE0, a hybrid functional with a quarter of exact exchange, with spin. DFT starts from a learned potential's guess (PET-MAD or PET-OMat) where that lies near the starting structure, and from the starting structure too where the guess goes far. A few collinear magnetic orders are tried wherever a moment survives, and the relaxation keeps the starting symmetry unless such an order lowers it. All this is at 0 K, for perfectly ordered crystals, without zero-point energy, spin–orbit coupling, a Hubbard U or long-range dispersion forces. Here r²SCAN relaxes each crystal first and searches its magnetic orders. PBE0 then relaxes it again on a coarser k-mesh, and its energy is corrected to the usual mesh by the change that r²SCAN shows between the two. In HSE06, where we tested it, that leaves an error of about 2 meV per atom in an insulator, and up to 20 in a metal. Where both functionals give a crystal no moments and a gap of over 0.15 eV, and r²SCAN shows that the coarser mesh displaces its structure, that is corrected in the same way.", "caveats": ["Real β-alumina has extra Na and O, disordered in its conducting planes. This is the ideal NaAl₁₁O₁₇."]}, "values": {"volume_Å3_per_atom": 10.53, "density_g_per_cm3": 3.22, "formation_energy_eV_per_atom": -3.099, "band_gap_eV": 7.23, "least_direct_gap_eV": 7.23, "magnetic_order": "none"}, "structure": {"cell": {"a": 5.59, "c": 22.567}, "sites": [["Na", "2c", "1/3", "2/3", 0.25], ["Al", "2a", 0, 0, 0], ["Al", "4f", "1/3", "2/3", 0.5248], ["Al", "4f", "1/3", "2/3", 0.6755], ["Al", "12k", 0.1675, 0.335, 0.1066], ["O", "2d", "1/3", "2/3", 0.75], ["O", "4e", 0, 0, 0.1411], ["O", "4f", "1/3", "2/3", 0.0553], ["O", "12k", 0.1572, 0.3144, 0.5497], ["O", "12k", 0.4968, 0.9936, 0.1458]], "relaxed_in": "PBE0", "starting_structure": "a calculated one from the Materials Project", "before_relaxation": {"space_group": "P6_3/mmc", "cell": {"a": 5.591, "c": 22.546}, "sites": [["Na", "2c", "1/3", "2/3", 0.25], ["Al", "2a", 0, 0, 0], ["Al", "4f", "1/3", "2/3", 0.525], ["Al", "4f", "1/3", "2/3", 0.6754], ["Al", "12k", 0.1675, 0.335, 0.1068], ["O", "2d", "1/3", "2/3", 0.75], ["O", "4e", 0, 0, 0.1415], ["O", "4f", "1/3", "2/3", 0.0554], ["O", "12k", 0.1571, 0.3142, 0.5499], ["O", "12k", 0.4968, 0.9936, 0.1459]]}}, "notes_on_the_results": {"notes": ["Relaxed NaAl₁₁O₁₇: space group P6_3/mmc, 58 atoms in the primitive cell, 10.53 Å³ per atom, 3.22 g/cm³", "Neighbours: Na has 9 O (6 at 2.83 and 3 at 3.23 Å). Al1 and Al4 have 6 O at 1.80 to 2.03 Å [AlO₆ octahedron, uneven bonds, angles 81 to 101°]. Al2 has 4 O (3 at 1.80 and 1 at 1.81 Å) [AlO₄ tetrahedron]. Al3 has 4 O (1 at 1.68 and 3 at 1.78 Å) [AlO₄ tetrahedron]. O1 has 2 Al at 1.68 Å (180° apart) and 3 Na at 3.23 Å. O2 has 3 Al at 1.80 Å. O3 and O4 have 4 Al at 1.80 to 2.03 Å. O5 has 3 Al (1 at 1.78 and 2 at 1.82 Å) and 1 Na at 2.83 Å. The shortest Al–Al distance is 2.78 Å and Na–Al 3.61 Å.", "Formation energy: −3.099 eV per atom, from bcc Na (space group Im-3m), fcc Al (space group Fm-3m) and O₂ molecules.", "Magnetism: no moments.", "r²SCAN had relaxed the crystal to 10.56 Å³ per atom.", "Band gap (PBE0): 7.23 eV, direct, at Γ. On this structure r²SCAN's gap is 5.46 eV, and direct."]}, "run_times": {"this_calculation": ["The learned potential PET-MAD, first guess at the structure, which DFT may not use (58 atoms): 25 s on 4 vCPUs (AMD EPYC).", "r²SCAN single point, 2 runs (58 atoms): 6 s (16 k-points, spin-polarised) and 12 s (98 k-points) on 16 vCPUs (AMD EPYC).", "r²SCAN single point (58 atoms, 9 k-points): 8 s on 4 vCPUs (AMD EPYC).", "r²SCAN relaxation, 2 runs (58 atoms): 11 s (16 k-points, 6 steps) and 17 s (98 k-points, 2 steps) on 16 vCPUs (Intel Xeon).", "PBE0 relaxation (58 atoms, 9 k-points, 5 steps): 58 s on 16 vCPUs (AMD EPYC).", "r²SCAN single point with band energies (58 atoms, 16 k-points, bands at 24 k-points): 29 s on 16 vCPUs (Intel Xeon).", "r²SCAN single point with band energies (58 atoms, 16 k-points, bands at 3 k-points): 18 s on 4 vCPUs (Intel Xeon).", "PBE0 single point with band energies (58 atoms, 16 k-points, bands at 1 k-point): 63 s on 16 vCPUs (Intel Xeon).", "Together these used 56 vCPU-minutes."]}}